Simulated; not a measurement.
{"formula": "NaLiY2Cl8", "space_group": "Cmmm", "property": "relaxed structure and formation energy", "method": {"name": "r²SCAN+rVV10", "program": "dft"}, "notes": ["A learned potential took the relaxation's first steps, and DFT finished it. No distortion of lower symmetry was looked for, except any that an order of spins or orbitals brings, so the crystal may be unstable against one.", "The hull is built from a list of measured and predicted phases of these elements, in the same method. Most of those were relaxed by a learned potential and then loosely by DFT, which in a few left the potential's cell as it was.", "In our tests the cohesive energies of 22 transition metals missed by 0.4 eV per atom on average, and a compound carries its elements' errors in proportion.", "A label such as Cl1 counts that element's sites, in the structure's order.", "The formation energy is relative to bcc Na, bcc Li, hcp Y (ferromagnetic in r²SCAN+rVV10, unlike the real metal; the moments lower that metal by about 40 meV per Y atom) and Cl₂ molecules.", "Our list of phases has no other structure of this formula, so none was compared.", "The gap of a halide in r²SCAN+rVV10 is typically 25 to 35% too narrow, by our tests."], "structure": {"cell": {"a": 8.591, "b": 9.021, "c": 8.028}, "sites": [["Na", "2a", 0, 0, 0], ["Li", "2d", 0, 0, 0.5], ["Y", "4l", 0, 0.5, 0.254], ["Cl", "4i", 0, 0.3079, 0], ["Cl", "4j", 0, 0.3012, 0.5], ["Cl", "8o", 0.199, 0, 0.265]], "relaxed_in": "r²SCAN+rVV10", "before_relaxation": {"source": "a calculated one from the Alexandria database", "space_group": "Cmmm", "cell": {"a": 8.692, "b": 9.587, "c": 8.086}, "sites": [["Na", "2a", 0, 0, 0], ["Li", "2d", 0, 0, 0.5], ["Y", "4l", 0, 0.5, 0.2538], ["Cl", "4i", 0, 0.3169, 0], ["Cl", "4j", 0, 0.3118, 0.5], ["Cl", "8o", 0.1997, 0, 0.2667]]}}, "values": {"formation_energy_eV_per_atom": -2.486, "energy_above_hull_meV_per_atom": 30, "cohesive_energy_eV_per_atom": 4.31, "band_gap_eV": 4.34, "gap_is_direct": true, "least_direct_gap_eV": 4.34, "density_g_per_cm3": 2.62, "volume_Å3_per_atom": 25.92, "magnetic_order": "none", "dimensions_of_bonding": 3, "is_polar": false, "nearest_neighbours_Å": {"Li–Cl": 2.55, "Y–Cl": 2.59, "Na–Cl": 2.73}, "neighbours": {"Na": "6 Cl (4 at 2.73 and 2 at 2.78 Å) [NaCl₆ octahedron, angles 78 to 102°]", "Li": "6 Cl (4 at 2.55 and 2 at 2.72 Å) [LiCl₆ octahedron, angles 84 to 96°]", "Y": "6 Cl (2 at 2.59, 2 at 2.67 and 2 at 2.68 Å) [YCl₆ octahedron, angles 81 to 97°]", "Cl1": "2 Y at 2.68 Å and 1 Na at 2.78 Å", "Cl2": "2 Y at 2.67 Å and 1 Li at 2.72 Å", "Cl3": "1 Li at 2.55 Å, 1 Y at 2.59 Å and 1 Na at 2.73 Å"}, "shortest_distances_of_other_pairs_Å": {"Y–Y": 3.95}, "lowest_mixture_of_other_formulas": [{"formula": "NaYCl4", "space_group": "P-1", "share_of_atoms": 0.5, "formation_energy_eV_per_atom": -2.521, "structure_is_from": "the Materials Project"}, {"formula": "YCl3", "space_group": "Cmcm", "share_of_atoms": 0.333, "formation_energy_eV_per_atom": -2.705, "structure_is_from": "our own calculations"}, {"formula": "LiCl", "space_group": "Fm-3m", "share_of_atoms": 0.167, "formation_energy_eV_per_atom": -2.126, "structure_is_from": "the Materials Project"}], "energy_above_that_mixture_meV_per_atom": 30}, "notes_on_the_results": {"notes": ["Through its 6 Cl, Na shares edges with 2 Li, and corners with 8 Y. Through its 6 Cl, Li shares edges with 2 Na, and corners with 8 Y. Through its 6 Cl, Y shares edges with 2 Y, and corners with 4 Na and 4 Li.", "The YCl₃ in the mixture lies 29 meV per atom below a measured form, which is in space group C2/m (COD 1528118).", "No moments survive from a start with parallel spins.", "The band gap is direct, at Γ."], "on_the_method": {"known_error": "On compounds with a large volume per atom in our tests, it missed measured formation enthalpies by 0.06 eV per atom and volumes by 1.7% on average. Its competing phases and elements may have used any of our builds. Put on one zero, their energies agreed within 0.13 meV per atom in nine of ten, but about one magnetic run in fifty ended in another state."}}, "run_times": {"relaxation_and_ground_state": ["The learned potential PET-MAD, first guess at the structure, which DFT may not use (12 atoms): 14 s on 4 vCPUs (Intel Xeon).", "r²SCAN+rVV10 single point, 2 runs (12 atoms): 19 s (32 k-points, spin-polarised) and 22 s (128 k-points) on 4 vCPUs (Intel Xeon).", "r²SCAN+rVV10 relaxation (12 atoms, 32 k-points, 6 steps): 26 s on 4 vCPUs (Intel Xeon).", "r²SCAN+rVV10 single point with band energies (12 atoms, 32 k-points, bands at 57 k-points): 15 s on 16 vCPUs (Intel Xeon).", "r²SCAN+rVV10 single point with band energies (12 atoms, 32 k-points, bands at 4 k-points): 12 s on 4 vCPUs (Intel Xeon).", "Together these used 10 vCPU-minutes."]}}